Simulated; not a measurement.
{"formula": "FeInF6", "space_group": "R-3", "property": "electric field gradients and quadrupole couplings", "method": {"name": "r²SCAN+U (U = 2.5 eV on Fe)", "program": "dft", "known_error": "In our tests on 74 crystals, none a known magnet or with a U, 83 quadrupole couplings lay typically 10% from the measured ones, but small ones can be far off, and in four salts with nearly degenerate d orbitals Fe's Mössbauer splittings were mostly 1.6 to 3 times too large."}, "notes": ["The gradients are for atoms at rest. Vzz is the tensor's principal value of largest size. A coupling is the size of eQVzz/h, for the isotope's tabulated quadrupole moment Q (Stone, IAEA, INDC(NDS)-0833, 2021).", "Spin–orbit coupling is left out, which can move the gradients at and beside In. In our tests it moved some heavy elements' by next to nothing, and Bi's in Bi₂Se₃ by over half.", "The gradients are those of the magnetic state, whose order, uneven filling of the orbitals or slight distortion can give a site a gradient or an asymmetry that the structure's symmetry forbids. Where it makes a site's atoms differ, the largest is given. An NQR line leaves out the hyperfine field of that order, which would split it.", "The remaining notes are on the crystal's structure and ground state.", "In our tests on five chlorides and bromides, the gap in r²SCAN with a U was up to 1.5 eV too narrow. We have tested no fluoride, whose gap may be several eV too narrow.", "r²SCAN+U can choose the wrong magnetic order, or give one to a crystal that really has none."], "values": {"sites": {"Fe": {"Vzz_1e21_V_per_m2": -0.59, "asymmetry": 0.01}, "In": {"Vzz_1e21_V_per_m2": -1.01, "asymmetry": 0.01, "Vzz_axis": "along c", "isotope": "115In", "quadrupole_coupling_size_MHz": 18.8, "highest_NQR_line_MHz": 3.14}, "F": {"Vzz_1e21_V_per_m2": 11.5, "asymmetry": 0.24}}}, "structure": {"cell": {"a": 5.188, "c": 14.01}, "sites": [["Fe", "3a", 0, 0, 0], ["In", "3b", 0, 0, 0.5], ["F", "18f", 0.0138, 0.3813, 0.747]], "relaxed_in": "r²SCAN+U (U = 2.5 eV on Fe)", "starting_structure": "a calculated one, made by putting other elements into a structure from the Materials Project or the Crystallography Open Database and relaxing it with the learned potential PET-OMat"}, "ground_state": {"method": "r²SCAN+U", "program": "dft", "energy_above_hull_meV_per_atom": 7, "magnetic_order": "antiferromagnetic"}, "notes_on_the_results": {"notes": ["By Löwdin's projections, In's p orbital along the axis of Vzz holds 0.32 electrons, and the two across it 0.31 each on average. These counts move charge from anions to cations, so they compare only between sites with like neighbours, and to about 0.03 electron. In our tests an imbalance of under 0.2 electron followed the gradient poorly."]}, "run_times": {"this_property": ["r²SCAN+U single point with electric field gradients (16 atoms, 216 k-points, spin-polarised): 40 s on 16 vCPUs (AMD EPYC).", "r²SCAN+U single point (16 atoms, 216 k-points, spin-polarised): 50 s on 16 vCPUs (AMD EPYC).", "Together these used 24 vCPU-minutes."]}}